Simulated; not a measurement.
{"formula": "Tl3Mg2SbTe6", "space_group": "C2/m", "property": "Mössbauer parameters", "of": {"nucleus": "121Sb"}, "method": {"name": "r²SCAN+rVV10", "program": "dft", "known_error": "In our tests its isomer shifts missed 16 measured ones by 0.5 mm/s on average, and its quadrupole couplings missed 83 measured ones of various elements, three of them Sb's, by 10% in the median."}, "notes": ["The parameters are for atoms at rest. Velocities are for the γ ray of 37.13 keV. The coupling is eQVzz, for the ground level's tabulated quadrupole moment Q of −543 mb (Stone, IAEA, INDC(NDS)-0833, 2021).", "The isomer shift is against InSb, from the density at the nucleus by a straight line that is fitted to the measured shifts of 16 sites. In our tests that line put InSb itself at +0.47 mm/s, and not at zero. How well it ranks similar crystals hasn't been tested.", "Spin–orbit coupling is left out, which can move the gradients at and beside Tl, Sb and Te. In our tests it moved some heavy elements' by next to nothing, and Bi's in Bi₂Se₃ by over half."], "caution": "Some of these results are doubtful; see the notes after them.", "structure": {"cell": {"a": 7.528, "b": 13.059, "c": 7.831, "beta": 108.43}, "sites": [["Tl", "2a", 0, 0, 0], ["Tl", "4g", 0, 0.3355, 0], ["Mg", "4h", 0, 0.168, 0.5], ["Sb", "2d", 0, 0.5, 0.5], ["Te", "4i", 0.2315, 0, 0.7211], ["Te", "8j", 0.2442, 0.3303, 0.7202]], "relaxed_in": "r²SCAN+rVV10", "starting_structure": "a calculated one from the Alexandria database"}, "values": {"sites": {"Sb": {"isomer_shift_mm_per_s": -5.32, "quadrupole_coupling_mm_per_s": 0.78, "Vzz_1e21_V_per_m2": -1.78, "asymmetry": 0.06, "Vzz_axis": "at 58° to its shortest bond (to Te)"}}}, "ground_state": {"method": "r²SCAN+rVV10", "program": "dft", "energy_above_hull_meV_per_atom": 45, "magnetic_order": "none"}, "notes_on_the_results": {"notes": ["At Sb, a coarser mesh of k-points changes the quadrupole coupling by 0.04 mm/s.", "By Löwdin's projections, Sb's valence shell holds 1.88 s and 2.74 p electrons, of which the p orbital along the axis of Vzz holds 0.92 electrons, and the two across it 0.91 each on average. These counts move charge from anions to cations, so they compare only between sites with like neighbours, and to about 0.03 electron. In our tests an imbalance of under 0.2 electron followed the gradient poorly. In a few test crystals an s electron was worth about −19 mm/s of shift, and a p electron +1."]}, "run_times": {"this_property": ["r²SCAN+rVV10 single point with electric field gradients, 2 runs (12 atoms): 20 s (294 k-points) and 40 s (525 k-points) on 16 vCPUs (Intel Xeon).", "r²SCAN+rVV10 single point (12 atoms, 294 k-points): 52 s on 16 vCPUs (Intel Xeon).", "Together these used 30 vCPU-minutes."]}}